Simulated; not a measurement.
{"formula": "YTi2Rh3", "space_group": "P4/mmm", "property": "electric field gradients and quadrupole couplings", "method": {"name": "r²SCAN", "program": "dft", "known_error": "In our tests on 74 crystals, 83 quadrupole couplings of various elements lay typically 10% from the measured ones, and within 25% four times in five, though small ones can be far off."}, "notes": ["The gradients are for atoms at rest. Vzz is the tensor's principal value of largest size. A coupling is the size of eQVzz/h, for the isotope's tabulated quadrupole moment Q (Stone, IAEA, INDC(NDS)-0833, 2021). A site's number counts its element's sites in the structure's order."], "caution": "Some of these results are doubtful; see the notes after them.", "structure": {"cell": {"a": 3.089, "c": 10.359}, "sites": [["Y", "1a", 0, 0, 0], ["Ti", "2g", 0, 0, 0.3438], ["Rh", "1d", 0.5, 0.5, 0.5], ["Rh", "2h", 0.5, 0.5, 0.2114]], "relaxed_in": "r²SCAN", "starting_structure": "a calculated one from the Alexandria database"}, "values": {"sites": {"Y": {"Vzz_1e21_V_per_m2": -14.5, "asymmetry": 0.0}, "Ti": {"Vzz_1e21_V_per_m2": 1.14, "asymmetry": 0.0, "Vzz_axis": "along c", "isotope": "49Ti", "quadrupole_coupling_size_MHz": 6.79, "highest_NQR_line_MHz": 1.45}, "Rh1": {"Vzz_1e21_V_per_m2": -4.85, "asymmetry": 0.0}, "Rh2": {"Vzz_1e21_V_per_m2": -7.66, "asymmetry": 0.0}}}, "ground_state": {"method": "r²SCAN", "program": "dft", "energy_above_hull_meV_per_atom": 11, "magnetic_order": "none"}, "notes_on_the_results": {"notes": ["At Y, Rh1 and Rh2, a coarser mesh of k-points may change the gradient by up to a quarter, or by 0.04 × 10²¹ V/m² where it is small."]}, "run_times": {"this_property": ["r²SCAN single point with electric field gradients (6 atoms, 3,920 k-points): 11 s on 16 vCPUs (AMD EPYC).", "r²SCAN single point with electric field gradients (6 atoms, 1,800 k-points): 17 s on 4 vCPUs (AMD EPYC).", "Together these used 4.1 vCPU-minutes."]}}